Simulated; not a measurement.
{"formula": "Nb3Co3Ir2", "space_group": "Pmmm", "property": "magnetic moments under pressure", "method": {"name": "r²SCAN, from cells of slightly less and more volume with the shape and atoms relaxed, at 0 K", "program": "dft", "known_error": "In our tests of r²SCAN on three strongly magnetic metals, the net moment's fall with pressure was within 12% of the measured one in two of them, but three times too small in YFe₂, and in 29 crystals whose d ln m/d ln V was 1 or more, another meta-GGA found no magnetic order in half, and typically differed by a factor of two in the rest."}, "notes": ["The values leave out spin–orbit coupling.", "The remaining notes are on the crystal's structure and ground state.", "r²SCAN puts the magnetic metals Cr, Fe and Co too low in energy beside many of their compounds, so one that has been made can seem unstable, most of all where that element is among its competing phases.", "r²SCAN can give a metal moments that are too large, or that the real one lacks, and can choose the wrong order."], "caution": "Some of these results are doubtful; see the notes after them.", "values": {"log_moment_slope_with_log_volume": 5.0, "hydrostatic_bulk_modulus_GPa": 228}, "structure": {"cell": {"a": 3.739, "b": 3.839, "c": 7.891}, "sites": [["Nb", "1a", 0, 0, 0], ["Nb", "2r", 0, 0.5, 0.2747], ["Co", "1c", 0, 0, 0.5], ["Co", "1f", 0.5, 0.5, 0], ["Co", "1h", 0.5, 0.5, 0.5], ["Ir", "2s", 0.5, 0, 0.267]], "relaxed_in": "r²SCAN", "starting_structure": "a calculated one from the Alexandria database"}, "ground_state": {"method": "r²SCAN", "program": "dft", "energy_above_hull_meV_per_atom": 81, "magnetic_order": "antiferromagnetic"}, "notes_on_the_results": {"notes": ["With 2% less and more volume (steps of 0.02 in ln V), and the shape and atoms relaxed, in the same magnetic order, the pressure changes by +4.74 and −4.37 GPa, which is a bulk modulus of 228 GPa. Each 1% of volume changes a by 0.18%, b by 0.48% and c by 0.35%.", "The integral of the spin density's size, which is 0.52 μB per atom, changes by −11.92% when squeezed and by +8.08% when stretched, so d ln m/d ln V is 5.00.", "Its elastic constants didn't settle whether the structure is mechanically stable, and these results are for it with its symmetry kept.", "The remaining notes are on the crystal's structure and ground state.", "In its magnetic order, a distortion strains the crystal by up to 0.3%, which is averaged out in the structure that is given."]}, "run_times": {"this_property": ["r²SCAN relaxation in a fixed cell, 9 runs (16 atoms, 392 k-points, spin-polarised): from 3.3 min (3 steps) to 7.3 min (4 steps) on 16 vCPUs (Intel Xeon), summing to 43 min."]}}